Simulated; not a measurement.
{"formula": "InSb", "space_group": "P4_2/mnm", "property": "Mössbauer parameters", "of": {"nucleus": "121Sb"}, "method": {"name": "r²SCAN+rVV10", "program": "dft", "known_error": "In our tests its isomer shifts missed 16 measured ones by 0.5 mm/s on average, and its quadrupole couplings missed 83 measured ones of various elements, three of them Sb's, by 10% in the median."}, "notes": ["The parameters are for atoms at rest. Velocities are for the γ ray of 37.13 keV. The coupling is eQVzz, for the ground level's tabulated quadrupole moment Q of −543 mb (Stone, IAEA, INDC(NDS)-0833, 2021).", "The isomer shift is against InSb, from the density at the nucleus by a straight line that is fitted to the measured shifts of 16 sites. In our tests that line put InSb itself at +0.47 mm/s, and not at zero. How well it ranks similar crystals hasn't been tested.", "Spin–orbit coupling is left out, which can move the gradients at and beside In and Sb. In our tests it moved some heavy elements' by next to nothing, and Bi's in Bi₂Se₃ by over half.", "The remaining notes are on the crystal's structure and ground state.", "With spin–orbit coupling a gap in r²SCAN+rVV10 is usually too narrow, so it needn't be nearer the real one than the gap without."], "caution": "The crystal's structure or ground state is in some doubt; see the notes after the results.", "values": {"sites": {"Sb": {"isomer_shift_mm_per_s": 0.37, "quadrupole_coupling_mm_per_s": -0.26, "Vzz_1e21_V_per_m2": 0.59, "asymmetry": 0.14, "Vzz_axis": "along c"}}}, "structure": {"cell": {"a": 7.958, "c": 4.626}, "sites": [["In", "4f", 0.1761, 0.1761, 0], ["Sb", "4g", 0.1822, 0.8178, 0]], "relaxed_in": "r²SCAN+rVV10", "starting_structure": "a calculated one from the Alexandria database"}, "ground_state": {"method": "r²SCAN+rVV10", "program": "dft", "energy_above_hull_meV_per_atom": 79, "magnetic_order": "none"}, "notes_on_the_results": {"notes": ["By Löwdin's projections, Sb's valence shell holds 1.48 s and 3.52 p electrons, of which the p orbital along the axis of Vzz holds 1.17 electrons, and the two across it 1.18 each on average. These counts move charge from anions to cations, so they compare only between sites with like neighbours, and to about 0.03 electron. In our tests an imbalance of under 0.2 electron followed the gradient poorly. In a few test crystals an s electron was worth about −19 mm/s of shift, and a p electron +1.", "The remaining notes are on the crystal's structure and ground state.", "The crystal lies 79 meV per atom above another structure of this formula, a measured one (COD 9008853) in space group F-43m.", "In r²SCAN+rVV10, a gap as narrow as this crystal's is often half the real one, or less."]}, "run_times": {"this_property": ["r²SCAN+rVV10 single point with electric field gradients (8 atoms, 128 k-points): 24 s on 4 vCPUs (AMD EPYC).", "r²SCAN+rVV10 single point (8 atoms, 128 k-points): 26 s on 4 vCPUs (AMD EPYC).", "Together these used 3.3 vCPU-minutes."]}}